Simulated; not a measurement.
{"formula": "VCr3", "space_group": "Fm-3m", "property": "magnetocrystalline anisotropy and orbital moments", "method": {"name": "r²SCAN with spin–orbit coupling, by second variation with a local stand-in for r²SCAN's exchange–correlation kernel in the spins' response", "program": "dft", "known_error": "We haven't tested its orbital moments against measurements."}, "notes": ["Orbital moments are means over a site's atoms, within atomic spheres, in second variation, and positive where parallel to the atom's spin.", "The finest k-mesh has 729 points, with 42 empty bands and a smearing of 0.1 eV.", "The remaining notes are on the crystal's structure and ground state.", "r²SCAN puts the magnetic metals Cr, Fe and Co too low in energy beside many of their compounds, so one that has been made can seem unstable, most of all where that element is among its competing phases.", "r²SCAN can give a metal moments that are too large, or that the real one lacks, and can choose the wrong order."], "values": {"anisotropy_constant_MJ_per_m3": null, "spin_magnetisation_T": 0.13, "orbital_moments_μB": {"spins along a": {"V": -0.021, "Cr1": -0.018, "Cr2": -0.011}}}, "structure": {"cell": {"a": 5.898}, "sites": [["V", "4a", 0, 0, 0], ["Cr", "4b", 0.5, 0.5, 0.5], ["Cr", "8c", 0.25, 0.25, 0.25]], "relaxed_in": "r²SCAN", "starting_structure": "a calculated one from the Alexandria database"}, "ground_state": {"method": "r²SCAN", "program": "dft", "energy_above_hull_meV_per_atom": 37, "magnetic_order": "ferrimagnetic"}, "notes_on_the_results": {"notes": ["In the calculated order, spins are opposed in all of the Cr1–Cr2 pairs at 2.55 Å and in all of the Cr2–V pairs at 2.55 Å. An element's sites are numbered as they come in the structure. The real crystal's pattern can be another.", "Spin–orbit coupling is added to the collinear state by second variation. In r²SCAN the spin moments within atomic spheres are V −1.39, Cr1 −2.28, Cr2 2.14 μB.", "The crystal and its order are cubic, so to second order in the coupling no direction is favoured. The fourth-order constant that is left isn't calculated. In a metal it is usually some hundredths of a MJ/m³, but can be much more where an atom has a large orbital moment."]}, "run_times": {"this_property": ["r²SCAN single point with force-theorem magnetic anisotropy (4 atoms, 9×9×9 k-mesh, spin-polarised): 34 s on 4 vCPUs (Intel Xeon)."]}}